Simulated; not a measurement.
{"step": "Mo(CH3C(CH2)(CH3)N)((CH3)3CN)(N(CH3)2)2* → Mo((CH3)3CN)(N(CH3)2)2* + CH3C(CH2)(CH3)N*", "face": "Mo(111)", "about": "Part of a network of reactions for the thermal atomic layer deposition of Mo on itself. The slab was cut from the crystal at rev-vdW-DF2's lattice (a = 3.149 Å), and is 9.7 Å thick, with its lowest 50% of atoms held. In rev-vdW-DF2 its surface energy is 8% above that of the lowest face that was tried, (110). In rev-vdW-DF2's tests of this slab with Cl, CO and an adatom, a finer k-mesh than the energies' moved an energy of adsorption by up to 0.03 eV (1.5%), a wider cell (where the site was the same) by 0.010 eV (0.6%), and more held layers by 0.06 eV (3.7%), where the percentages are of those energies' mean size.", "method": "Plane-wave PAW DFT in our DFT code. rev-vdW-DF2 made the structures and vibrations, from starts that learned potentials proposed, and r²SCAN+rVV10, optB88-vdW and RPBE are single points on those structures. optB88-vdW is close kin to rev-vdW-DF2, so their agreement shows little, and RPBE has no dispersion, so it binds large fragments too weakly. A star marks what is adsorbed. Each fragment is alone in its cell on a clean face, where a film that grows is crowded and rough. Energies are electronic, with no zero-point energy unless they say so. The slab is Mo108, with its lowest 54 atoms held, in a cell of 1.55 nm² by 27.5 Å, with a dipole correction. Its k-mesh is 2×2 shifted for structures and 2×2 shifted for energies, which are extrapolated from a Gaussian smearing of 0.2 eV. Each energy had a search for lower electronic states. rev-vdW-DF2's also tested for a magnet, and the other methods have spin only where it found one. Wavenumbers are with the slab held still, so by the reduced mass the stretch of a bond to one of its atoms is too low, by up to about half where that atom is much the lighter. Reactants and products are each at their lowest found, and apart, from runs that aren't among those timed here. Atoms count as bonded within 1.22 times the sum of their covalent radii plus 0.1 Å, and hollows of different stacking aren't told apart.", "search": "The learned potential PET-MAD began 18 scans and 40 guesses with the bonds half made, and refined the lowest, which it also tried at 24 other places. Another learned potential climbed from 32 copies of the lowest tops. DFT tried 2 of the lowest paths, and a lower one may exist. Moves between sites and conformers are taken to be faster than the step. One calculator jumped between all these structures, which is the likely cause of any warning on its trajectory's energy.", "known_errors": ["Against 15 barriers of small molecules on Ru, Rh, Ir and NiAl, derived from measurements (three are those of functionals that match molecular beams, one of them RPBE), the mean absolute error was 0.41 eV (46% of the mean size) in rev-vdW-DF2, 0.50 (55%) in r²SCAN+rVV10, 0.35 (39%) in optB88-vdW and 0.16 (18%) in RPBE. On average rev-vdW-DF2 put the 7 from the gas 0.56 eV (77%) too low, the 5 splittings on the surface 0.29 eV (31%) too low and the 3 recombinations 0.28 eV (22%) too high. In rev-vdW-DF2, 29 differences between them of over 0.2 eV (0.87 on average) were 58% off, and 86% had the right sign. So rev-vdW-DF2 missed our pass mark (0.2 eV and 25%, with differences under 50% off and 85% right in sign). RPBE met it. Trends between faces are barely tested. No measured case had a halogen, a precursor or a large ligand, or was on Mo or a silicide.", "In all 26 whole reactions that were checked against tabulated enthalpies (of metal halides, carbonyls and RuO₄), all four methods put the way from the gaseous precursor to the film too far uphill, by a mean 1.6 to 1.9 eV a molecule (47% to 57% of the mean size). Their spread doesn't show this error, and how it's shared among the steps is unknown.", "A random 162 steps were searched again on PET-MAD alone, about three times as hard and from another seed. In rev-vdW-DF2 its top was over 0.1 eV lower (about 14% of a typical barrier) in 24, and that much higher in 11. Only 10 of the lower ones were converged saddles that lead to the products, and those were at most 0.5 eV lower.", "As a test of the program alone, VASP made r²SCAN+rVV10 single points on the same structures for 1099 steps of smaller fragments without spin. Its barriers differed from our DFT code's by a mean 0.004 eV (0.6% of their mean size), and by at most 0.03."], "outcome": "The top is a saddle that was converged on DFT's forces, with a negative curvature along its mode. DFT relaxations from its two sides gave the structures before and after it. Those could stop at 0.05 eV/Å, so either may be a shelf and no true minimum.", "top_above_the_reactants_eV": {"rev-vdW-DF2": 0.24, "r²SCAN+rVV10": 0.28, "optB88-vdW": 0.21, "RPBE": 0.08, "range": "0.20 eV, 99% of their mean size (0.07 eV without RPBE)"}, "reaction_energy_eV": {"rev-vdW-DF2": -1.62, "r²SCAN+rVV10": -1.55, "optB88-vdW": -1.58, "RPBE": -2.35, "range": "0.80 eV, 45% of their mean size (0.07 eV without RPBE)", "signs": "agree"}, "rates": {"about": "By transition-state theory, at kT/h over the highest in free energy of the top and the two sides, with no tunnelling, diffusion or count of equivalent paths. Where two fragments meet, a constant is per site, and is to be multiplied by both coverages. The adsorbate's atoms vibrate harmonically on a rigid slab, with imaginary modes and those under 50 cm⁻¹ raised to that, which understates the entropy of what is loosely bound.", "°C": [200, 300, 400], "forward": {"rev-vdW-DF2_zero_point_change_to_the_top_eV": -0.03, "rev-vdW-DF2_prefactor_over_the_top_at_300_°C_per_s": "7.6e+12", "log10_rate_constant_per_s": {"rev-vdW-DF2": [10.6, 11.0, 11.3], "r²SCAN+rVV10": [10.2, 10.7, 11.1], "optB88-vdW": [10.9, 11.3, 11.6], "RPBE": [12.3, 12.4, 12.5], "range": [2.1, 1.7, 1.4], "range_without_RPBE": [0.7, 0.6, 0.5]}}, "backward": {"rev-vdW-DF2_zero_point_change_to_the_top_eV": 0.0, "rev-vdW-DF2_prefactor_over_the_top_at_300_°C_per_s": "3.1e+11", "log10_rate_constant_per_s": {"rev-vdW-DF2": [-8.2, -4.8, -2.4], "r²SCAN+rVV10": [-7.9, -4.6, -2.2], "optB88-vdW": [-7.5, -4.2, -1.9], "RPBE": [-14.4, -9.9, -6.8], "range": [6.9, 5.7, 4.9], "range_without_RPBE": [0.7, 0.6, 0.5]}}}, "in_rev-vdW-DF2": {"apart": {"Mo(CH3C(CH2)(CH3)N)((CH3)3CN)(N(CH3)2)2*": "Mo to 7 Mo; C to 1 Mo (×3); N to 2 Mo (×2); N to 1 Mo (×2); H to 1 Mo", "Mo((CH3)3CN)(N(CH3)2)2*": "Mo to 7 Mo; N to 1 Mo (×3)", "CH3C(CH2)(CH3)N*": "C to 2 Mo; C to 1 Mo; N to 4 Mo"}, "along_the_path": {"before": {"eV_against_the_top_on_the_structures_mesh": -0.26, "parting_Mo1–N14_Å": 2.14, "bonded": "Mo to 7 Mo; C to 1 Mo (×3); N to 2 Mo (×2); H to 1 Mo (×2); N to 1 Mo (×2)"}, "top": {"eV_against_the_top_on_the_structures_mesh": 0.0, "parting_Mo1–N14_Å": 2.69, "bonded": "Mo to 7 Mo; C to 1 Mo (×3); N to 2 Mo (×2); H to 1 Mo (×2); N to 1 Mo"}, "after": {"eV_against_the_top_on_the_structures_mesh": -1.89, "parting_Mo1–N14_Å": 3.78, "bonded": "Mo to 7 Mo; C to 1 Mo (×2); H to 1 Mo (×2); N to 4 Mo; N to 2 Mo (×2); N to 1 Mo"}}, "at_the_top": {"bonds_to_the_slab_Å": {"Mo1–Mo(s)": [2.76, 2.79, 2.81, 2.93, 3.15, 3.21, 3.24], "C2–Mo(s)": [2.17], "N14–Mo(s)": [2.02, 2.04], "C24–Mo(s)": [2.69], "H26–Mo(s)": [2.17], "N28–Mo(s)": [2.09, 2.12], "C29–Mo(s)": [2.52], "H31–Mo(s)": [2.13], "N42–Mo(s)": [2.11]}, "own_bonds_Å": {"C2–C5": 1.53, "C5–C6": 1.54, "C5–C10": 1.55, "C5–N14": 1.51, "C15–C19": 1.54, "C19–C20": 1.54, "C19–C24": 1.54, "Mo1–N28": 2.18, "C19–N28": 1.5, "Mo1–N33": 2.05, "C29–N33": 1.45, "N33–C34": 1.46, "Mo1–N42": 2.32, "C38–N42": 1.48, "N42–C43": 1.48}, "bader_charge_e": -2.23, "bader_charges_e": {"Mo1": 1.01, "C2": -0.35, "C5": 0.33, "C6": 0.02, "C10": -0.01, "N14": -1.12, "C15": -0.02, "C19": 0.34, "C20": 0.01, "C24": -0.05, "N28": -1.19, "C29": 0.23, "N33": -1.06, "C34": 0.33, "C38": 0.28, "N42": -1.08, "C43": 0.28}, "work_function_eV": {"clean": 4.27, "with_it": 3.3}, "d_band_centre_of_the_bonded_atoms_when_clean_eV": -0.15, "largest_move_of_a_slab_atom_Å": 0.26, "wavenumbers_cm-1": "86i 50 60 74 84 99 112 122 134 146 151 164 166 176 180 187 195 200 220 226 227 236 251 258 268 275 283 298 316 321 330 333 347 368 374 389 406 422 431 436 443 483 496 505 524 532 533 541 574 764 780 848 866 872 882 883 903 908 920 945 952 981 991 995 1003 1006 1010 1051 1054 1089 1092 1101 1105 1108 1130 1157 1167 1182 1184 1188 1192 1287 1297 1326 1326 1337 1354 1362 1367 1386 1389 1391 1398 1401 1405 1409 1415 1417 1422 1425 1429 1435 1440 1444 1453 1457 1462 1492 1497 2636 2686 2744 2758 2856 2858 2864 2865 2870 2879 2880 2894 2911 2915 2949 2949 2950 2955 2959 2961 2976 3004 3007 3014 3021 3037 3058 3094 3099", "structure_Å": "Mo1 0.00 0.00 1.29; C2 -0.12 4.69 2.16; H3 -0.45 5.59 2.73; H4 0.90 4.45 2.51; C5 -1.10 3.53 2.39; C6 -0.91 2.89 3.78; H7 0.02 2.33 3.83; H8 -0.90 3.70 4.53; H9 -1.74 2.21 4.03; C10 -2.53 4.12 2.39; H11 -3.31 3.35 2.37; H12 -2.64 4.77 1.49; H13 -2.66 4.75 3.28; N14 -0.93 2.52 1.28; C15 -3.95 0.62 2.76; H16 -4.66 0.45 3.59; H17 -4.53 0.76 1.83; H18 -3.41 1.55 2.98; C19 -2.98 -0.56 2.62; C20 -2.12 -0.60 3.90; H21 -1.68 -1.58 4.08; H22 -2.75 -0.36 4.78; H23 -1.32 0.15 3.85; C24 -3.84 -1.83 2.52; H25 -3.28 -2.68 2.07; H26 -4.78 -1.58 1.96; H27 -4.20 -2.17 3.51; N28 -2.14 -0.39 1.39; C29 2.13 1.98 2.51; H30 2.07 2.65 3.39; H31 1.77 2.65 1.67; H32 3.22 1.76 2.39; N33 1.33 0.78 2.65; C34 1.63 0.20 3.95; H35 1.44 0.96 4.74; H36 2.69 -0.10 4.05; H37 0.99 -0.66 4.16; C38 -0.21 -3.04 2.86; H39 -0.20 -2.82 3.94; H40 0.18 -4.06 2.73; H41 -1.25 -3.02 2.50; N42 0.63 -2.07 2.11; C43 2.02 -2.35 2.51; H44 2.69 -1.57 2.11; H45 2.13 -2.37 3.61; H46 2.35 -3.33 2.12; Mo(s) -0.03 0.09 -1.47; Mo(s) -2.23 -1.22 -0.56; Mo(s) 0.00 2.68 -0.53; Mo(s) 2.21 -1.19 -0.71; Mo(s) -2.22 1.37 0.26; Mo(s) 0.08 -2.53 0.12; Mo(s) 2.31 1.32 0.09; Mo(s) 0.05 5.33 0.10; Mo(s) -4.55 -2.57 0.04"}}, "notes": ["Whatever has over nine atoms other than H is in a wider cell than the rest. Each energy is taken against its own cell's clean slab.", "Past the top further bonds part, to give Mo((CH3)3CN)(N(CH3)2)* + CH3C(CH2)(CH3)N* + N(CH3)2*, so the path doesn't end at the equation's products, and any backward rate follows only from detailed balance."], "run_times": ["a search for a fragment's poses with the learned potential PET-MAD (154 atoms): 2,400 s on 16 vCPUs (Intel Xeon).", "a search for a step's saddles with the learned potential PET-MAD (154 atoms): 1,689 s on 16 vCPUs (Intel Xeon).", "rev-vdW-DF2 search for a saddle and its ends in our DFT code, with the learned potential PET-MAD choosing the steps, 2 runs (154 atoms): 4,138 to 4,363 s each on 16 vCPUs (AMD EPYC, Intel Xeon).", "rev-vdW-DF2 relaxation of a slab in our DFT code (108 atoms): 110 s on 16 vCPUs (AMD EPYC).", "rev-vdW-DF2 single point on a slab in our DFT code, with a search for lower electronic states, 3 runs (108 to 154 atoms): 54 to 1,509 s each on 16 vCPUs (AMD EPYC, Intel Xeon).", "r²SCAN+rVV10 single point on a slab in our DFT code, with a search for lower electronic states, 2 runs (108 to 154 atoms): 330 to 336 s each on 16 vCPUs (AMD EPYC, Intel Xeon).", "optB88-vdW single point on a slab in our DFT code, with a search for lower electronic states, 2 runs (108 to 154 atoms): 64 to 491 s each on 16 vCPUs (AMD EPYC, Intel Xeon).", "RPBE single point on a slab in our DFT code, with a search for lower electronic states, 2 runs (108 to 154 atoms): 70 to 271 s each on 16 vCPUs (AMD EPYC, Intel Xeon).", "searches for saddles and their ends with a learned potential, and not DFT (154 atoms): 28 s on one shared H100.", "rev-vdW-DF2 force constants of an adsorbate by finite differences in our DFT code, 8 runs (154 atoms): 1,338 to 3,741 s each on 16 vCPUs (AMD EPYC, Intel Xeon)."]}